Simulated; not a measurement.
{"step": "W(CH3)2* + H* → W(CH3)* + CH4*", "face": "W(110)", "about": "Part of a network of reactions for the thermal atomic layer deposition of W on itself. The slab was cut from the crystal at rev-vdW-DF2's lattice (a = 3.172 Å), and is 6.7 Å thick, with its lowest 50% of atoms held. In rev-vdW-DF2's tests of this slab with Cl, CO and an adatom, a finer k-mesh than the energies' moved an energy of adsorption by up to 0.04 eV (2.1%), a wider cell (where the site was the same) by 0.010 eV (0.5%), and more held layers by 0.02 eV (0.8%), where the percentages are of those energies' mean size.", "method": "Plane-wave PAW DFT in our DFT code. rev-vdW-DF2 made the structures and vibrations, from starts that learned potentials proposed, and r²SCAN+rVV10, optB88-vdW and RPBE are single points on those structures. optB88-vdW is close kin to rev-vdW-DF2, so their agreement shows little, and RPBE has no dispersion, so it binds large fragments too weakly. A star marks what is adsorbed. Each fragment is alone in its cell on a clean face, where a film that grows is crowded and rough. Energies are electronic, with no zero-point energy unless they say so. The slab is W64, with its lowest 32 atoms held, in a cell of 1.14 nm² by 25 Å, with a dipole correction. Its k-mesh is 3×3 for structures and 3×3 for energies, which are extrapolated from a Gaussian smearing of 0.2 eV. Each energy had a search for lower electronic states. rev-vdW-DF2's also tested for a magnet, and the other methods have spin only where it found one. Wavenumbers are with the slab held still, so by the reduced mass the stretch of a bond to one of its atoms is too low, by up to about half where that atom is much the lighter. Reactants and products are each at their lowest found, and apart, from runs that aren't among those timed here. Atoms count as bonded within 1.22 times the sum of their covalent radii plus 0.1 Å, and hollows of different stacking aren't told apart.", "search": "The learned potential PET-MAD began 18 scans and 40 guesses with the bonds half made, and refined the lowest, which it also tried at 24 other places. Another learned potential climbed from 32 copies of the lowest tops. DFT tried 3 of the lowest paths, and a lower one may exist. Moves between sites and conformers are taken to be faster than the step. One calculator jumped between all these structures, which is the likely cause of any warning on its trajectory's energy.", "known_errors": ["Against 15 barriers of small molecules on Ru, Rh, Ir and NiAl, derived from measurements (three are those of functionals that match molecular beams, one of them RPBE), the mean absolute error was 0.41 eV (46% of the mean size) in rev-vdW-DF2, 0.50 (55%) in r²SCAN+rVV10, 0.35 (39%) in optB88-vdW and 0.16 (18%) in RPBE. On average rev-vdW-DF2 put the 7 from the gas 0.56 eV (77%) too low, the 5 splittings on the surface 0.29 eV (31%) too low and the 3 recombinations 0.28 eV (22%) too high. In rev-vdW-DF2, 29 differences between them of over 0.2 eV (0.87 on average) were 58% off, and 86% had the right sign. So rev-vdW-DF2 missed our pass mark (0.2 eV and 25%, with differences under 50% off and 85% right in sign). RPBE met it. Trends between faces are barely tested. No measured case had a halogen, a precursor or a large ligand, or was on Mo or a silicide.", "In all 26 whole reactions that were checked against tabulated enthalpies (of metal halides, carbonyls and RuO₄), all four methods put the way from the gaseous precursor to the film too far uphill, by a mean 1.6 to 1.9 eV a molecule (47% to 57% of the mean size). Their spread doesn't show this error, and how it's shared among the steps is unknown.", "A random 162 steps were searched again on PET-MAD alone, about three times as hard and from another seed. In rev-vdW-DF2 its top was over 0.1 eV lower (about 14% of a typical barrier) in 24, and that much higher in 11. Only 10 of the lower ones were converged saddles that lead to the products, and those were at most 0.5 eV lower.", "As a test of the program alone, VASP made r²SCAN+rVV10 single points on the same structures for 1099 steps of smaller fragments without spin. Its barriers differed from our DFT code's by a mean 0.004 eV (0.6% of their mean size), and by at most 0.03."], "outcome": "The top is a saddle that was converged on DFT's forces, with a negative curvature along its mode. DFT relaxations from its two sides gave the structures before and after it. Those could stop at 0.05 eV/Å, so either may be a shelf and no true minimum.", "top_above_the_reactants_eV": {"r²SCAN+rVV10": 2.2, "optB88-vdW": 1.9, "RPBE": 1.76}, "reaction_energy_eV": {"rev-vdW-DF2": 1.15, "r²SCAN+rVV10": 1.39, "optB88-vdW": 0.98, "RPBE": 0.55, "range": "0.84 eV, 83% of their mean size (0.41 eV without RPBE)", "signs": "agree"}, "rates": {"about": "By transition-state theory, at kT/h over the highest in free energy of the top and the two sides, with no tunnelling, diffusion or count of equivalent paths. Where two fragments meet, a constant is per site, and is to be multiplied by both coverages. The adsorbate's atoms vibrate harmonically on a rigid slab, with imaginary modes and those under 50 cm⁻¹ raised to that, which understates the entropy of what is loosely bound.", "°C": [200, 300, 400], "forward": {"rev-vdW-DF2_zero_point_change_to_the_top_eV": 0.0, "rev-vdW-DF2_prefactor_over_the_top_at_300_°C_per_s": "1.5e+15", "log10_rate_constant_per_s": {"rev-vdW-DF2": [-6.2, -2.3, 0.4], "r²SCAN+rVV10": [-8.4, -4.2, -1.2], "optB88-vdW": [-5.2, -1.5, 1.0], "RPBE": [-3.7, -0.3, 2.1], "range": [4.7, 3.9, 3.3], "range_without_RPBE": [3.2, 2.7, 2.2]}}, "backward": {"rev-vdW-DF2_zero_point_change_to_the_top_eV": -0.11, "rev-vdW-DF2_prefactor_over_the_top_at_300_°C_per_s": "1.4e+10", "log10_rate_constant_per_s": {"rev-vdW-DF2": [2.4, 3.7, 4.7], "r²SCAN+rVV10": [2.7, 4.0, 4.9], "optB88-vdW": [1.5, 3.0, 4.0], "RPBE": [-1.4, 0.6, 2.0], "range": [4.1, 3.4, 2.9], "range_without_RPBE": [1.2, 1.0, 0.9]}}}, "in_rev-vdW-DF2": {"apart": {"W(CH3)2*": "W to 4 W; C to 1 W (×2); H to 1 W (×2)", "H*": "H to 3 W", "W(CH3)*": "W to 4 W", "CH4*": "no bond to the slab"}, "along_the_path": {"before": {"eV_against_the_top_on_the_structures_mesh": -1.86, "parting_W1–C2_Å": 2.18, "forming_C2–H10_Å": 2.64, "bonded": "W to 4 W; C to 1 W (×2); H to 1 W; H to 2 W"}, "top": {"eV_against_the_top_on_the_structures_mesh": 0.0, "parting_W1–C2_Å": 3.11, "forming_C2–H10_Å": 1.5, "bonded": "W to 4 W; C to 1 W; H to 2 W"}, "after": {"eV_against_the_top_on_the_structures_mesh": -0.86, "parting_W1–C2_Å": 4.59, "forming_C2–H10_Å": 1.1, "bonded": "W to 4 W"}}, "at_the_top": {"bonds_to_the_slab_Å": {"W1–W(s)": [2.52, 2.52, 2.65, 2.94], "C2–W(s)": [2.47], "H10–W(s)": [1.83, 2.12]}, "own_bonds_Å": {"W1–C6": 2.14}, "bader_charge_e": -0.38, "bader_charges_e": {"W1": 0.41, "C2": -0.27, "C6": -0.45}, "work_function_eV": {"clean": 5.02, "with_it": 4.73}, "d_band_centre_of_the_bonded_atoms_when_clean_eV": 0.0, "largest_move_of_a_slab_atom_Å": 0.23, "wavenumbers_cm-1": "1013i 20 50 61 84 101 129 134 169 189 335 432 451 478 490 779 848 1107 1160 1356 1361 1388 1412 1680 2897 2915 2974 2979 2988 3018"}}, "run_times": ["a search for a fragment's poses with the learned potential PET-MAD (73 atoms): 448 s on 16 vCPUs (Intel Xeon).", "a search for a step's saddles with the learned potential PET-MAD (74 atoms): 1,556 s on 16 vCPUs (AMD EPYC).", "rev-vdW-DF2 search for a saddle and its ends in our DFT code, with the learned potential PET-MAD choosing the steps, 2 runs (74 atoms): 5,304 to 7,589 s each on 16 vCPUs (AMD EPYC, Intel Xeon).", "rev-vdW-DF2 relaxation of a slab in our DFT code (64 atoms): 78 s on 16 vCPUs (Intel Xeon).", "rev-vdW-DF2 single point on a slab in our DFT code, with a search for lower electronic states, 3 runs (64 to 74 atoms): 122 to 676 s each on 16 vCPUs (AMD EPYC, Intel Xeon).", "r²SCAN+rVV10 single point on a slab in our DFT code, with a search for lower electronic states, 2 runs (64 to 74 atoms): 151 to 335 s each on 16 vCPUs (AMD EPYC).", "optB88-vdW single point on a slab in our DFT code, with a search for lower electronic states, 2 runs (64 to 74 atoms): 45 to 57 s each on 16 vCPUs (AMD EPYC).", "RPBE single point on a slab in our DFT code, with a search for lower electronic states, 2 runs (64 to 74 atoms): 29 to 120 s each on 16 vCPUs (AMD EPYC, Intel Xeon).", "searches for saddles and their ends with a learned potential, and not DFT (74 atoms): 25 s on one shared H100.", "rev-vdW-DF2 force constants of an adsorbate by finite differences in our DFT code, 2 runs (74 atoms): 770 to 1,563 s each on 16 vCPUs (AMD EPYC, Intel Xeon)."]}